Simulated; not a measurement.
{"reaction": "TiCl4(NH2Me) → TiCl4 + MeNH2", "what": "Loss of NH2Me from tetrachloro(methylamine)titanium as a neutral molecule, in the gas", "ligands": {"NH2Me": "methylamine"}, "about": "Each species is calculated as one uncharged molecule in vacuum, in its lowest form found, whatever its form in a real solid, liquid or vapour. Molecules are chosen to fill series, and some have never been made.", "series": ["Loss of NH2Me from MCl4(NH2Me) as a neutral molecule, in the gas", "Loss of L from TiCl4L as a neutral molecule, in the gas", "Loss of NH2Me from Ti(NH2Me)Z4 as a neutral molecule, in the gas"], "method": {"program": "The DFT code, in Gaussian basis sets, with all electrons and scalar relativity (X2C).", "structures": "Shapes, conformers and spins were searched with the learned potential OrbMol-v2. The lowest few of each spin were then relaxed in PBE0-D3(BJ), which also gave the harmonic vibrations. That used x2c-TZVPPall on C and H, and the energies' basis on other atoms.", "energies": "Single points on those structures, each with a search for lower electronic states, in x2c-TZVPPall (quadruple zeta from K on) with added diffuse functions, and with no counterpoise correction. Open shells are unrestricted, and so is a singlet where that lowers it. Each species has the spin that is lowest in ωB97M-V, which is the main method. ωB97M(2) is a double hybrid.", "CCSD(T)": "On restricted Hartree–Fock orbitals, in x2c-TZVPPall, plus MP2's change on going to x2c-QZVPPall with added diffuse functions. Hf to Hg instead have cc-pwCVTZ-PP and cc-pwCVQZ-PP, with core potentials. The valence is correlated, with any shells just under it, and the rest is frozen. It isn't extrapolated to a complete basis.", "thermal_terms": "An ideal gas at 1 bar, of rigid rotors with PBE0-D3(BJ)'s unscaled harmonic vibrations. The entropy of modes under about 100 cm⁻¹ is damped by Grimme's formula. Only one conformer counts, so entropies and free energies of floppy molecules are rough. All the methods share these terms, and the spin–orbit shift.", "charges_and_bond_orders": "Intrinsic charges and spin populations come from the DFT code's own form of intrinsic atomic orbitals, and bond orders are Wiberg–Mayer indices in similar orbitals.", "spin_orbit_coupling": "Only degenerate radicals' first-order lowering is counted, from their PBE0 orbitals, or for a free atom from the DFT code's built-in PBE atom."}, "check_against_measurements": "This reaction counts as unchecked, as the check had too few cases like it. On 25 measured binding enthalpies of neutral ligands (mostly CO on transition metals, and amines and ethers on group 13), ωB97M-V is off by a mean of 13 kJ/mol (12%), and misses the marks that were set beforehand.", "check_of_the_search": "Of 139 random reactions that were searched again, with 2.5 times the effort and other random starts, 0 of 263 species and 2 of 32 saddles came out over 4 kJ/mol lower. The largest fall in a barrier was 41 kJ/mol (13%). The reaction enthalpies moved by a mean of 0.1 kJ/mol (0.04%). That leaves out 1 whose repeat hadn't ended.", "products_less_reactants": {"enthalpy_at_298_K_kJ_per_mol": {"ωB97M-V": 79.0, "PBE0-D3(BJ)": 79.4, "r²SCAN-D4": 77.5, "ωB97M(2)": 80.1, "CCSD(T)": 82.3}, "agreement": "The 5 values agree on its sign. They span 5 kJ/mol, or 6% of ωB97M-V's.", "its_parts_kJ_per_mol": {"ωB97M-V electronic energy": 87.8, "spin–orbit shift": 0.0, "PBE0-D3(BJ) zero-point energy": -10.1, "heating to 298 K": 1.3}, "PBE0-D3(BJ)_entropy_at_298_K_J_per_mol_K": 153, "ωB97M-V_Gibbs_energy_at_1_bar_kJ_per_mol": {"298 K": 33, "500 K": 1, "700 K": -30}, "D3(BJ)_dispersion's_part_of_PBE0's_value_kJ_per_mol": 16.9}, "the_broken_bond_in_PBE0-D3(BJ)": {"ligand": "NH2Me", "distances_Å": {"Ti–N": 2.279}, "bond_order": 0.33, "relaxed_force_constant_N_per_m": 83, "ligand's_intrinsic_charge_e": 0.19, "ligand's_Bader_charge_e": 0.11, "electronic_energy_to_part_the_unrelaxed_fragments_kJ_per_mol": 131, "their_relaxation_afterwards_kJ_per_mol": {"the rest": -41, "the ligand": -1}}, "ceilings_on_the_rate": {"method": "A rough ceiling, as no path was searched: the equilibrium constant, times the rate at which the two products would rejoin if every collision of hard spheres 5 Å across did so, and at most kT/h. A barrier to rejoining, a change of spin or the need to line up makes the real rate lower, perhaps by powers of ten. It's the forward rate alone, in the high-pressure limit, so a small molecule at a reactor's pressure can be far slower, and a surface far faster. The rates aren't checked against measurements, and an error of 10 kJ/mol changes one 8-fold at 300 °C. The methods share their entropies, whose error can be tenfold too, and isn't in the spread.", "200 °C": {"log10_of_the_rate_per_s": {"ωB97M-V": 9.2, "PBE0-D3(BJ)": 9.2, "r²SCAN-D4": 9.4, "ωB97M(2)": 9.1, "CCSD(T)": 8.9}, "spread_across_methods_in_powers_of_ten": 0.5, "in_ωB97M-V": {"set_by": "the products' parting", "ΔH_kJ_per_mol": 77, "log10_of_the_prefactor_of_exp(−ΔH/RT)_per_s": 17.7}}, "300 °C": {"log10_of_the_rate_per_s": {"ωB97M-V": 10.7, "PBE0-D3(BJ)": 10.7, "r²SCAN-D4": 10.9, "ωB97M(2)": 10.6, "CCSD(T)": 10.4}, "spread_across_methods_in_powers_of_ten": 0.4, "in_ωB97M-V": {"set_by": "the products' parting", "ΔH_kJ_per_mol": 76, "log10_of_the_prefactor_of_exp(−ΔH/RT)_per_s": 17.6}}, "400 °C": {"log10_of_the_rate_per_s": {"ωB97M-V": 11.8, "PBE0-D3(BJ)": 11.7, "r²SCAN-D4": 11.9, "ωB97M(2)": 11.7, "CCSD(T)": 11.5}, "spread_across_methods_in_powers_of_ten": 0.4, "in_ωB97M-V": {"set_by": "the products' parting", "ΔH_kJ_per_mol": 74, "log10_of_the_prefactor_of_exp(−ΔH/RT)_per_s": 17.5}}}, "species": [{"species": "TiCl4(NH2Me)", "name": "tetrachloro(methylamine)titanium", "formula": "CH5Cl4NTi", "spin": "singlet", "starts_relaxed": {"by the learned potential": 40, "by DFT, until clearly higher": 2}, "in_PBE0-D3(BJ)": {"bonds_to_the_centre": [{"ligand": "Cl", "count": 3, "distances_Å": {"Ti–Cl": 2.201}, "bond_order": 1.02, "relaxed_force_constant_N_per_m": 224, "ligand's_intrinsic_charge_e": -0.33}, {"ligand": "Cl", "count": 1, "distances_Å": {"Ti–Cl": 2.215}, "bond_order": 0.96, "relaxed_force_constant_N_per_m": 194, "ligand's_intrinsic_charge_e": -0.36}, {"ligand": "NH2Me", "count": 1, "distances_Å": {"Ti–N": 2.279}, "bond_order": 0.33, "relaxed_force_constant_N_per_m": 83, "ligand's_intrinsic_charge_e": 0.19}], "angles_degrees": {"Cl–Ti–Cl": [97, 98, 118, 120], "Cl–Ti–N": [81, 83, 178]}, "centre's_charge_e": {"intrinsic": 1.22, "Bader": 2.11}, "dipole_moment_D": 5.27, "highest_filled_level_eV": -8.68, "orbital_gap_eV": 5.38, "zero_point_energy_kJ_per_mol": 193.9, "entropy_at_298_K_J_per_mol_K": 438, "strongest_harmonic_infrared_bands_[cm⁻¹,km/mol]": [[445, 207], [463, 289], [604, 48], [1034, 108], [3063, 33]], "atoms_Å": "Ti 0.000 0.000 0.000; Cl 1.674 1.296 -0.602; Cl 1.035 -1.940 -0.271; Cl -1.426 0.631 -1.565; Cl -0.229 0.762 2.062; C -2.999 -0.848 1.021; N -1.698 -1.391 0.612; H -2.855 -0.196 1.880; H -3.703 -1.640 1.284; H -3.409 -0.259 0.203; H -1.814 -2.013 -0.180; H -1.307 -1.957 1.357"}}, {"species": "TiCl4", "name": "titanium tetrachloride", "formula": "Cl4Ti", "spin": "singlet", "starts_relaxed": {"by the learned potential": 16, "by DFT, until clearly higher": 3}, "in_PBE0-D3(BJ)": {"bonds_to_the_centre": [{"ligand": "Cl", "count": 4, "distances_Å": {"Ti–Cl": 2.163}, "bond_order": 1.08, "relaxed_force_constant_N_per_m": 269, "ligand's_intrinsic_charge_e": -0.29}], "angles_degrees": {"Cl–Ti–Cl": [109]}, "centre's_charge_e": {"intrinsic": 1.18, "Bader": 2.06}, "dipole_moment_D": 0.0, "highest_filled_level_eV": -9.63, "orbital_gap_eV": 5.93, "zero_point_energy_kJ_per_mol": 15.2, "entropy_at_298_K_J_per_mol_K": 351, "strongest_harmonic_infrared_bands_[cm⁻¹,km/mol]": [[509, 438]], "atoms_Å": "Ti 0.000 0.000 0.000; Cl 1.561 -1.172 -0.932; Cl 0.659 2.050 0.199; Cl -0.437 -0.809 1.957; Cl -1.782 -0.070 -1.223"}}, {"species": "MeNH2", "name": "methylamine", "formula": "CH5N", "smiles": "CN", "spin": "singlet"}], "run_times": ["search over shapes, conformers and spins, with the learned potential OrbMol-v2, 3 runs (5 to 12 atoms): 12 to 63 s each on 4 vCPUs (AMD EPYC, Intel Xeon).", "PBE0-D3(BJ) relaxations and vibrations, in the DFT code (12 atoms): 201 s on 8 vCPUs (AMD EPYC).", "single points in four functionals, with PBE0's charges and bond orders, in the DFT code (12 atoms): 136 s on 8 vCPUs (Intel Xeon).", "PBE0-D3(BJ) relaxations and vibrations, in the DFT code, 2 runs (5 to 7 atoms): 18 to 136 s each on 4 vCPUs (AMD EPYC).", "single points in four functionals, with PBE0's charges and bond orders, in the DFT code, 2 runs (5 to 7 atoms): 11 to 36 s each on 4 vCPUs (AMD EPYC).", "CCSD(T) in a triple-zeta basis, and MP2 in a quadruple-zeta one, in the DFT code (12 atoms): 192 s on 16 vCPUs (AMD EPYC).", "CCSD(T) in a triple-zeta basis, and MP2 in a quadruple-zeta one, in the DFT code (5 atoms): 25 s on 8 vCPUs (AMD EPYC).", "CCSD(T) in a triple-zeta basis, and MP2 in a quadruple-zeta one, in the DFT code (7 atoms): 5 s on 4 vCPUs (AMD EPYC).", "PBE0-D3(BJ) single points of the two unrelaxed fragments, in the DFT code (5 atoms): 13 s on 4 vCPUs (AMD EPYC)."]}